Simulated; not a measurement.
{"material": "amorphous Si₈Te₅₂S₄₀", "nominal_atomic_percent": {"S": 40.0, "Si": 8.0, "Te": 52.0}, "how_its_cells_were_made": "A learned potential (a NEP) cooled 6 melts of about 100 atoms (starting temperature 1200 K) at 0.7 K/ps, under 0.3 GPa, and another, PET-MAD, annealed them. VASP, in r²SCAN+rVV10 without spin, then relaxed each glass's atoms and volume at 0 K. The melts were cooled under a load, which was chosen to bring six trial glasses near their measured densities. So fast a quench leaves more disorder than a real glass has, and the composition may really crystallise or unmix.", "cell": "Number 6 of 6. One cell's values scatter about the glass's.", "atoms_in_the_cell": {"S": 40, "Si": 8, "Te": 52}, "structure": {"method": "A learned potential's quench, last relaxed in r²SCAN+rVV10 by our DFT code.", "cubic_cell_side_angstrom": 14.559, "positions_angstrom": {"S": [[12.62, 9.85, 2.95], [7.49, 3.31, 6.84], [11.25, 2.71, 11.51], [12.7, 6.79, 4.7], [4.37, 0.21, 2.12], [13.55, 14.27, 4.0], [9.95, 9.04, 5.0], [9.2, 10.51, 14.32], [7.75, 1.48, 7.63], [7.97, 3.87, 1.56], [13.97, 7.12, 1.01], [1.96, 4.57, 11.83], [0.92, 1.19, 1.47], [14.43, 13.88, 5.81], [6.29, 12.56, 0.03], [13.12, 4.26, 2.42], [1.28, 6.07, 10.57], [4.0, 11.81, 11.14], [13.92, 3.95, 13.86], [2.86, 8.62, 1.19], [9.22, 13.66, 1.34], [10.29, 7.08, 2.41], [6.14, 5.82, 9.45], [11.0, 2.06, 0.75], [2.08, 4.75, 1.27], [5.38, 0.79, 12.6], [4.7, 8.62, 4.94], [8.31, 2.81, 13.02], [4.92, 6.16, 2.42], [4.36, 5.18, 6.12], [7.57, 6.46, 4.84], [2.23, 1.58, 0.04], [4.05, 0.16, 9.59], [11.07, 0.51, 8.86], [10.72, 5.12, 14.29], [7.23, 8.75, 2.56], [3.58, 10.54, 12.69], [8.59, 13.63, 12.51], [3.51, 8.4, 8.58], [6.05, 12.15, 11.1]], "Si": [[5.98, 7.4, 3.71], [12.2, 3.8, 0.54], [0.03, 5.06, 1.06], [6.46, 13.56, 12.7], [11.51, 8.22, 3.74], [9.46, 3.45, 0.13], [8.42, 12.45, 14.31], [8.76, 7.79, 3.7]], "Te": [[1.18, 7.89, 14.02], [8.25, 5.96, 10.6], [9.73, 11.93, 8.08], [13.79, 11.53, 6.23], [0.93, 2.98, 4.96], [14.28, 8.16, 6.09], [2.64, 13.95, 13.42], [12.84, 1.89, 7.64], [6.48, 2.25, 0.09], [6.58, 10.13, 5.64], [6.26, 12.11, 3.68], [0.11, 0.28, 10.41], [11.03, 14.42, 4.75], [12.95, 3.68, 10.17], [6.26, 8.55, 13.49], [12.49, 11.64, 8.9], [2.56, 14.22, 7.75], [11.57, 5.67, 8.83], [13.38, 7.93, 9.51], [4.96, 3.05, 6.98], [11.33, 11.56, 11.69], [1.64, 11.06, 3.99], [2.29, 14.44, 3.25], [7.94, 1.67, 3.69], [5.52, 11.65, 7.62], [13.46, 10.07, 12.95], [5.32, 3.65, 10.27], [13.2, 0.17, 12.66], [3.89, 8.13, 12.08], [11.6, 13.21, 1.12], [2.63, 1.93, 10.65], [7.34, 6.05, 13.24], [12.82, 7.49, 12.17], [4.3, 4.93, 12.62], [8.08, 14.34, 5.68], [14.05, 4.56, 6.77], [4.5, 13.44, 5.52], [11.21, 2.52, 5.5], [5.24, 2.23, 3.24], [2.99, 4.97, 3.78], [1.78, 10.02, 7.67], [2.62, 6.17, 8.45], [0.58, 10.34, 10.22], [0.21, 12.89, 14.13], [10.72, 11.39, 3.0], [9.57, 2.13, 9.73], [6.58, 9.01, 8.73], [1.47, 8.28, 3.94], [1.86, 2.55, 7.68], [9.16, 9.79, 11.81], [9.37, 9.27, 8.81], [2.8, 11.02, 1.46]]}}, "density": {"method": "The volume that VASP's r²SCAN+rVV10 gave after the learned potential's quench.", "known_error": "It was about 4% under the measured density in 32 chalcogenide glasses and films.", "g_per_cm3": 4.38}, "thermal_conductivity": {"method": "Calculated by the harmonic theory of Allen and Feldman, in r²SCAN+rVV10 without spin, by our plane-wave PAW DFT code. That relaxed the cell's atoms again at its volume, to 0.003 eV/Å, and found its force constants by perturbation theory, at 300 eV and Γ. They were interpolated to 4×4×4 wavevectors. The long-ranged forces of the Born charges are left out in this cell, where the filled and empty levels at that k-point, which may be a defect's, lie within 0.5 eV, and the levels there are smeared by 0.05 eV. A mode's diffusivity sums its couplings to the others by the heat flux, and we gave that sum's delta function a Gaussian's standard deviation of 0.4 meV, which is four spacings of the lower half of the modes. The modes have Bose–Einstein statistics, and the structure is frozen at every temperature. Anharmonicity, the long free paths of sound waves, any electrons' heat and a film's interfaces are left out.", "known_error": "It usually reads low, and it failed its check on changes. For about 35 chalcogenide glasses and films at room temperature, it gave a median of about 0.75 of the measured value, and 0.6 to 1.15 for eight in ten. Most bulk selenides read about 0.7, as did Ge₂Sb₂Te₅, the best-measured film, while one laboratory's films and two Te-rich glasses mostly read high. It followed the changes among bulk Ge–Ga–Se glasses, but among like tellurides it did worse than assuming none. Other temperatures are unchecked, and many such glasses soften or crystallise below 600 K.", "at_300_k_w_per_m_k": 0.137, "along_x_y_and_z_at_300_k_w_per_m_k": [0.159, 0.133, 0.12], "by_temperature_w_per_m_k": {"100 K": 0.127, "150 K": 0.133, "200 K": 0.135, "250 K": 0.137, "300 K": 0.137, "400 K": 0.138, "500 K": 0.139, "600 K": 0.139}}, "run_times": ["r²SCAN+rVV10 relaxation, perturbation theory and Allen–Feldman sums in our DFT code (100 atoms): 741 s on 16 vCPUs (AMD EPYC)."]}